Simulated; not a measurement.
{"title": "Ru dissolved in hexagonal VN", "series": ["Guests in hexagonal VN, between the sites", "Guests in hexagonal VN, on the N site", "Guests in hexagonal VN, on the V site", "Ru in conducting nitrides, between the sites", "Ru in conducting nitrides, on a metal's site", "Ru in conducting nitrides, on a non-metal's site"], "method": "Plane-wave PAW DFT in our DFT code, in a neutral periodic cell of the ideal crystal, of fixed size, at 0 K, with no zero-point energy or spin–orbit coupling. The learned potential PET-OMat-S 1.0 proposed starting structures, and gives none of the values. r²SCAN relaxed them with quicker settings: a 2×2×2 k-mesh, a smearing of 0.2 eV, coarser grids, larger cores for a host's late metals, and plane waves that fade out around 390 eV. r²SCAN's energies are single points at those structures, on a 6×6×6 mesh (interpolated from a coarser one) with that cutoff at 510 eV and a search for lower electronic and magnetic states, and are extrapolated from a smearing of 0.1 eV to none. PBEsol, RPBE and optB86b-vdW gave single points on the coarse mesh, with spin only where r²SCAN has moments and with those structures stretched to each one's own lattice, and take r²SCAN's correction for the mesh.", "definitions": "A solution energy is that of putting one guest atom in the crystal, and is positive where that costs energy. The guest comes from hexagonal close-packed Ru. A removed host atom goes to a reservoir at either of two limits. Each is where the host meets that pure element (body-centred cubic V; N₂ gas) or, if that comes first, where the other element's vacancies cost nothing. Each method has its own limits, which are named as in r²SCAN. These are outer bounds, which ignore antisites, the host's other compounds and any that the guest would form. A relaxation volume is by how much the defect would swell the crystal at a fixed shape (which the bulk modulus also assumes), from the cell's pressure. The strain energy is roughly what that swelling would take off the solution energy, and hasn't been taken off. A route's highest saddle includes the making of any vacancy, and so is its activation energy in equilibrium, along its easiest direction. Routes and sites that aren't listed aren't compared, and may be lower.", "known_errors": "These solution energies haven't been checked against measurements. Interstitials' barriers in compounds haven't been checked against measurements. In compounds, activation energies were on average 51% off the measured ones, and 9 of 10 were too high. That misses our mark for the values. In tests, a final mesh 1.6 times as dense moved 9 solution energies by 0.03 eV on average (0.9% of their size, and 0.06 eV at most). Cells of twice the size moved 15 solution energies by 0.05 eV on average (1.4% of their size, and 0.19 eV at most). VASP in our DFT code's place moved 9 solution energies by 0.01 eV on average (0.3% of their size, and 0.03 eV at most).", "doubts": ["Some of these results are doubtful; see the notes after them."], "host": {"name": "hexagonal VN", "structure": "WC type", "space_group": "P-6m2 (187)", "r²SCAN lattice constants, Å": [2.728, 2.728, 2.633], "r²SCAN bulk modulus, GPa": 359, "supercell": "128 sites, at least 10.53 Å from their images", "formation energy, eV per atom": {"r²SCAN": -1.35, "PBEsol": -1.38, "RPBE": -0.97, "optB86b-vdW": -1.37}, "r²SCAN mean Bader charges, e": {"V": 1.49, "N": -1.49}, "r²SCAN chemical potentials, in eV from the pure elements'": {"V-rich": {"V": 0.0, "N": -2.71}, "N-rich": {"V": -2.71, "N": 0.0}}}, "sites": {"on the V site": {"solution energy, eV": {"against pure V": {"r²SCAN": 3.67, "PBEsol": 3.45, "RPBE": 3.39, "optB86b-vdW": 3.49}, "V-rich": {"r²SCAN": 3.67, "PBEsol": 3.45, "RPBE": 3.39, "optB86b-vdW": 3.49}, "N-rich": {"r²SCAN": 0.96, "PBEsol": 0.69, "RPBE": 1.44, "optB86b-vdW": 0.75}}, "agreement": "r²SCAN, PBEsol, RPBE and optB86b-vdW put its value against pure V from 3.39 to 3.67 eV, a spread of 8% of r²SCAN's value.", "in r²SCAN": {"guest's nearest atoms' distances, Å": {"N": [2.1, 2.1, 2.1, 2.1, 2.1, 2.1], "V": [2.65, 2.65]}, "guest's Bader charge, e": 0.83, "guest's Bader volume, Å³": 11.5, "guest's moment, μB": 0.0, "relaxation volume, Å³": 1.9, "those distances in the perfect crystal, Å": {"N": [2.05, 2.05, 2.05, 2.05, 2.05, 2.05], "V": [2.63, 2.63]}, "guest's distance from the site, Å": 0.0, "largest move of a host atom, Å": 0.05, "strain energy of the fixed cell, eV": 0.0, "atoms around the guest (x y z from it, Å)": "N 0.00 1.62 -1.33; N 0.00 1.62 1.33; N -1.40 -0.81 1.33; N -1.40 -0.81 -1.33; N 1.40 -0.81 1.33; N 1.40 -0.81 -1.33; V 0.00 0.00 -2.65; V 0.00 0.00 2.65; V -2.74 -0.01 0.00; V -1.36 2.38 0.00; V -1.38 -2.37 0.00; V 1.36 2.38 0.00; V 1.38 -2.37 0.00; V 2.74 -0.01 0.00; N -2.73 1.58 -1.31; N 0.00 -3.15 -1.31; N -2.73 1.58 1.31; N 2.73 1.58 -1.31; N 0.00 -3.15 1.31; N 2.73 1.58 1.31"}}, "on the N site": {"solution energy, eV": {"against pure N": {"r²SCAN": 9.81, "PBEsol": 10.0, "RPBE": 8.73, "optB86b-vdW": 9.73}, "V-rich": {"r²SCAN": 7.1, "PBEsol": 7.24, "RPBE": 6.79, "optB86b-vdW": 7.0}, "N-rich": {"r²SCAN": 9.81, "PBEsol": 10.0, "RPBE": 8.73, "optB86b-vdW": 9.73}}, "agreement": "r²SCAN, PBEsol, RPBE and optB86b-vdW put its value against pure N from 8.73 to 10.00 eV, a spread of 13% of r²SCAN's value.", "in r²SCAN": {"guest's nearest atoms' distances, Å": {"N": [2.14, 2.14], "V": [2.16, 2.16, 2.16, 2.16, 2.7, 2.7, 2.72, 2.72]}, "guest's Bader charge, e": -0.65, "guest's Bader volume, Å³": 14.3, "guest's moment, μB": 0.0, "relaxation volume, Å³": 14.8, "those distances in the perfect crystal, Å": {"V": [2.05, 2.05, 2.05, 2.05, 2.05, 2.05], "N": [2.63, 2.63]}, "guest's distance from the site, Å": 0.83, "largest move of a host atom, Å": 0.28, "strain energy of the fixed cell, eV": 0.23, "atoms around the guest (x y z from it, Å)": "N 0.67 -2.03 0.00; N 2.10 0.43 0.00; V 0.75 1.42 -1.45; V -0.85 -1.36 -1.45; V 0.76 1.42 1.45; V -0.85 -1.36 1.45; V 2.04 -1.18 -1.33; V 2.04 -1.18 1.33; V -2.05 1.19 1.33; V -2.05 1.19 -1.33; N -0.73 0.42 -2.66; N -0.73 0.42 2.66; N 0.69 2.85 0.00; N -2.13 -2.02 0.00; N 2.03 0.43 -2.65; N 0.64 -1.97 -2.65; N 2.03 0.43 2.65; N 0.64 -1.97 2.65; N -2.05 2.74 0.00; N -3.40 0.41 0.00"}}, "added, as an interstitial": {"solution energy, eV": {"r²SCAN": 12.2, "PBEsol": 12.19, "RPBE": 11.45, "optB86b-vdW": 11.91}, "agreement": "r²SCAN, PBEsol, RPBE and optB86b-vdW put it from 11.45 to 12.20 eV, a spread of 6% of r²SCAN's value.", "in r²SCAN": {"form": "The guest is on a site of V, 0.5 Å from its centre. An atom of V (2.1 Å from the guest) lies off the sites, 1.68 Å from an atom of N.", "guest's nearest atoms' distances, Å": {"N": [1.95, 2.0, 2.1, 2.15, 2.35], "V": [2.13, 2.4, 2.48, 2.5]}, "guest's Bader charge, e": 0.53, "guest's Bader volume, Å³": 11.5, "guest's moment, μB": 0.0, "relaxation volume, Å³": 21.9, "atoms around the guest (x y z from it, Å)": "N -0.38 1.47 -1.22; N 1.12 -1.12 -1.22; N -0.36 1.38 1.54; V -0.74 -1.61 1.18; N 1.12 -1.07 1.50; N -1.74 -1.16 -1.07; V 1.03 2.16 0.19; V 2.46 -0.29 0.16; V -0.36 -0.28 -2.46; V -1.71 2.10 0.20; V -0.35 -0.19 2.91; V 1.10 -2.73 0.12; N 2.39 1.30 -1.15; N -2.11 -0.94 1.89; N 2.39 1.30 1.52; V -3.10 -0.32 0.23; V 1.01 2.10 -2.47; V 2.39 -0.28 -2.47; V -1.79 -2.99 0.03", "strain energy of the fixed cell, eV": 0.49}}}, "compared": {"V-rich": {"lowest of these sites": {"r²SCAN": "V site", "PBEsol": "V site", "RPBE": "V site", "optB86b-vdW": "V site"}, "each route's highest saddle over the guest on its lowest site, eV": {"as an interstitial": {"r²SCAN": 9.65, "PBEsol": 9.91, "RPBE": 9.07, "optB86b-vdW": 9.53}, "by V vacancies": {"r²SCAN": 6.96, "PBEsol": 7.35, "RPBE": 6.29, "optB86b-vdW": 7.13}, "by N vacancies": {"r²SCAN": 6.79, "PBEsol": 7.06, "RPBE": 6.39, "optB86b-vdW": 6.75}}, "lowest of these routes": {"r²SCAN": "by N vacancies", "PBEsol": "by N vacancies", "RPBE": "by V vacancies", "optB86b-vdW": "by N vacancies"}}, "N-rich": {"lowest of these sites": {"r²SCAN": "V site", "PBEsol": "V site", "RPBE": "V site", "optB86b-vdW": "V site"}, "each route's highest saddle over the guest on its lowest site, eV": {"as an interstitial": {"r²SCAN": 12.36, "PBEsol": 12.67, "RPBE": 11.02, "optB86b-vdW": 12.27}, "by V vacancies": {"r²SCAN": 4.25, "PBEsol": 4.59, "RPBE": 4.34, "optB86b-vdW": 4.39}, "by N vacancies": {"r²SCAN": 14.92, "PBEsol": 15.33, "RPBE": 12.23, "optB86b-vdW": 14.95}}, "lowest of these routes": {"r²SCAN": "by V vacancies", "PBEsol": "by V vacancies", "RPBE": "by V vacancies", "optB86b-vdW": "by V vacancies"}}}, "notes_on_the_results": {"doubts": ["The route as an interstitial has doubts, which its own record lists.", "The route by N vacancies has doubts, which its own record lists."]}, "run_times": ["r²SCAN relaxation of the perfect supercell, in our DFT code (128 atoms): 50 s on 16 vCPUs (AMD EPYC).", "r²SCAN single points at the full cutoff, on the fine mesh with a search for lower electronic states, and on the coarse mesh, in our DFT code, 7 runs (128 to 129 atoms): 379 to 811 s each on 32 vCPUs (AMD EPYC, Intel Xeon).", "single points in PBEsol, RPBE, optB86b-vdW, in our DFT code, 4 runs (128 to 129 atoms): 97 to 1,517 s each on 8 vCPUs (AMD EPYC).", "relaxations of a reference crystal or molecule in each functional, in our DFT code, 8 runs (1 to 2 atoms): 8 to 26 s each on 8 vCPUs (AMD EPYC).", "a search for single sites' forms with the learned potential PET-OMat-S 1.0, which only proposes structures, 2 runs (128 atoms): 98 to 137 s each on 4 vCPUs (AMD EPYC).", "r²SCAN relaxations of one site, in our DFT code, 2 runs (128 atoms): 225 to 296 s each on 8 vCPUs (AMD EPYC, Intel Xeon).", "a search for forms and paths with the learned potential PET-OMat-S 1.0, which only proposes structures (129 atoms): 2,251 s on 8 vCPUs (AMD EPYC).", "a stretch of the search for the lowest path, which is many r²SCAN relaxations and elastic bands, in our DFT code, 6 runs (129 atoms): 2,107 to 3,515 s each on 16 vCPUs (AMD EPYC, Intel Xeon).", "single points in HSE06, in our DFT code (129 atoms): 52 s on one H100."]}